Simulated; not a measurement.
{"material": "Ga(010) on C-ended W₂C(110) (ζ-Fe₂N structure)", "family": "metal films on conducting carbides and nitrides", "design": {"metal": "Ga(010)", "substrate": "W2C(110):C"}, "interface": "Ga(010) on C-ended W₂C(110) (ζ-Fe₂N structure)", "metal_structure": "α-gallium", "model": "A clean film on a clean face, at 0 K. It is strained to a common cell with at least six of its atoms to a layer, and never to a smaller one or a multiple of that, even where the two lattices match, so it usually meets the face at many different sites. The work of adhesion is the work to part them, or twice the metal's surface energy if that is less. The contact angle follows from it by the Young–Dupré equation.", "method": "r²SCAN+rVV10 with PAW at 450 eV, in the DFT code. The learned potential PET-MAD searched for the face's reconstruction and the film's placing, and DFT relaxed the lowest that it found, with the ceramic's lower half held and the film's outer layers rigid. There is no dipole correction. Each material's crystal and surface energy, and an insulator's band edges, were calculated once beforehand, and aren't among this design's timed runs.", "check_against_measurements": {"summary": "The work of adhesion was compared with published wetting, mostly read at second hand (Samsonov 1980, Xiao 1996, Nicholas 1998, Frage 2002, and others). Nearly all is of liquid drops, whose works were divided by 0.78, the median ratio of the liquids' measured tensions to the calculated surface energies. Only six pairs on these crystals were scored, too few for a verdict. Changes between Ag, Cu, Co and Ni on TiN were 0.89 J/m² off, against 1.68 for predicting none. The one change of substrate was 2.7 J/m² off, against a single doubtful angle for Co on ZrN, so the least change is supported only for a change of metal. On TiN and TiC, Ag, Cu, Co and Sn came out 0.5 to 1.2 J/m² too high. Pairs that reacted in the laboratory or were disputed were left out, though some are allowed here, such as Co on TiC. The angle was not scored, and the height is unchecked. Those six are all on the rock salt structure. Two that were found later, Cu on Mo₂C and Ag on Ti₂SnC, were missed by 0.1 and 0.2 J/m². The second was calculated to wet fully, so its value is just twice silver's surface energy. The other structures are unchecked, as are films of Sb, Bi and compounds.", "properties": {"work of adhesion": {"bar": "missed, with an error in a change of 1.30 J/m² where at most 0.45 was allowed, on 4 independent changes where 8 were needed", "least_change_taken_as_resolved": "1.5 J/m²"}}}, "warnings": ["This face's ending names its highest atoms, or an ionic crystal's highest cation, which needn't make up its whole outer plane."], "caution": "Some of these results are doubtful; see the notes after them.", "work_of_adhesion_J_per_m2": 2.05, "work_to_part_J_per_m2": 2.05, "work_to_part_before_sides_relax_J_per_m2": 2.58, "work_to_part_by_PET_MAD_J_per_m2": 1.82, "given_back_as_sides_relax_J_per_m2": {"film": 0.26, "ceramic": 0.27}, "contact_angle_degrees": 57, "metal_surface_energy_J_per_m2": 1.32, "ceramic_surface_energy_mean_of_both_faces_J_per_m2": 3.34, "first_layer_above_highest_ceramic_atom_angstrom": 1.87, "first_layer_to_nearest_ceramic_atom": {"Ga–W": {"least_angstrom": 2.57, "mean_angstrom": 2.74, "film_atoms": 12, "film_atoms_near_the_least": 11, "near_means_within_angstrom": 0.35}, "Ga–C": {"least_angstrom": 2.03, "mean_angstrom": 2.63, "film_atoms": 12, "film_atoms_near_the_least": 3, "near_means_within_angstrom": 0.35}}, "in_the_top_angstrom_of_a_cell_of_the_bare_face": "4 C and 2 W", "area_angstrom2": 119.7, "film_principal_strains": [0.038, -0.0407], "angle_as_laid_between_film_shortest_in_plane_bond_and_face_shortest_repeat_degrees": 0.3, "k_mesh": [3, 2, 1], "crystals": ["W₂C is indexed in Pbcn, with a = 4.710 Å, b = 6.064 Å, c = 5.195 Å, as DFT relaxed it. It started from the Materials Project's entry mp-2034, which PET-MAD relaxed first.", "Ga is indexed in Cmce, with a = 4.461 Å, b = 7.564 Å, c = 4.491 Å, as DFT relaxed it."], "structure_relaxed_by_PET_MAD": {"cell_angstrom": [[7.679, -5.195, 0.0], [7.679, 10.39, 0.0], [0.0, 0.0, 32.332]], "elements": ["W", "W", "W", "W", "W", "W", "C", "C", "C", "C", "C", "C", "C", "C", "C", "C", "C", "C", "W", "W", "W", "W", "W", "W", "W", "W", "W", "W", "W", "W", "W", "W", "W", "W", "W", "W", "W", "W", "W", "W", "W", "W", "C", "C", "C", "C", "C", "C", "C", "C", "C", "C", "C", "C", "W", "W", "W", "W", "W", "W", "W", "W", "W", "W", "W", "W", "W", "W", "W", "W", "W", "W", "W", "W", "W", "W", "W", "W", "C", "C", "C", "C", "C", "C", "C", "C", "C", "C", "C", "C", "W", "W", "W", "W", "W", "W", "W", "W", "W", "W", "W", "W", "W", "W", "W", "W", "W", "W", "Ga", "Ga", "Ga", "Ga", "Ga", "Ga", "Ga", "Ga", "Ga", "Ga", "Ga", "Ga", "Ga", "Ga", "Ga", "Ga", "Ga", "Ga", "Ga", "Ga", "Ga", "Ga", "Ga", "Ga", "Ga", "Ga", "Ga", "Ga", "Ga", "Ga", "Ga", "Ga", "Ga", "Ga", "Ga", "Ga", "Ga", "Ga", "Ga", "Ga", "Ga", "Ga", "Ga", "Ga", "Ga", "Ga", "Ga", "Ga", "Ga", "Ga", "Ga", "Ga", "Ga", "Ga", "Ga", "Ga", "Ga", "Ga", "Ga", "Ga", "Ga", "Ga", "Ga", "Ga", "Ga", "Ga", "Ga", "Ga", "Ga", "Ga", "Ga", "Ga"], "positions_angstrom": [[2.91, 3.099, 15.619], [10.618, 3.074, 15.589], [2.951, -2.082, 15.501], [6.752, 4.682, 15.536], [14.47, 4.657, 15.545], [6.789, -0.42, 15.661], [8.671, -1.269, 15.79], [8.664, 3.879, 15.734], [8.738, 9.089, 15.708], [4.836, 3.913, 15.823], [12.539, 3.877, 15.685], [4.914, -1.346, 15.747], [3.652, 1.302, 14.906], [11.361, 1.285, 14.821], [11.361, 6.489, 14.854], [7.507, 1.313, 14.783], [7.531, 6.478, 14.875], [7.489, -3.886, 14.864], [1.741, 0.462, 14.703], [9.438, 0.427, 14.644], [9.441, 5.623, 14.714], [5.553, 2.167, 14.719], [5.61, 7.329, 14.697], [5.596, -3.052, 14.654], [4.372, 4.785, 13.876], [12.095, 4.824, 13.85], [4.406, -0.352, 13.88], [8.234, -2.202, 13.883], [8.206, 2.996, 13.834], [8.254, 8.143, 13.848], [3.213, 2.196, 12.935], [10.895, 2.195, 12.9], [10.892, 7.384, 12.895], [7.028, 0.39, 12.918], [7.052, 5.602, 12.901], [7.069, -4.791, 12.9], [9.697, -0.405, 12.025], [9.705, 4.79, 12.036], [2.03, -0.404, 12.014], [5.854, 3.008, 12.007], [13.547, 2.998, 12.028], [5.859, -2.198, 12.051], [3.946, 3.913, 11.974], [11.637, 3.917, 11.972], [3.958, -1.271, 11.986], [7.792, -1.323, 11.981], [7.79, 3.88, 11.963], [7.801, 9.068, 11.973], [6.624, 1.296, 11.042], [6.627, 6.493, 11.038], [6.628, -3.894, 11.04], [2.788, 1.308, 11.051], [10.465, 1.301, 11.038], [10.47, 6.49, 11.033], [4.699, 0.44, 11.039], [4.703, 5.629, 11.037], [12.388, 5.629, 11.031], [8.544, -3.03, 11.033], [8.539, 2.16, 11.018], [8.546, 7.354, 11.029], [7.377, 4.774, 10.085], [7.377, 9.969, 10.085], [7.377, -0.422, 10.085], [3.537, 3.019, 10.085], [11.216, 3.019, 10.085], [3.537, -2.176, 10.085], [6.082, 2.163, 9.182], [6.082, 7.358, 9.182], [6.082, -3.032, 9.182], [2.242, 0.434, 9.183], [9.921, 0.434, 9.183], [9.921, 5.629, 9.183], [4.942, 4.869, 8.243], [12.62, 4.869, 8.243], [4.942, -0.327, 8.243], [8.781, -2.272, 8.242], [8.781, 2.923, 8.242], [8.781, 8.118, 8.242], [6.859, 3.91, 8.284], [6.859, 9.105, 8.284], [6.859, -1.285, 8.284], [3.019, 3.883, 8.284], [10.698, 3.883, 8.284], [3.019, -1.313, 8.284], [3.2, 1.137, 5.502], [10.879, 1.137, 5.502], [10.879, 6.332, 5.502], [7.039, 1.46, 5.5], [7.039, 6.655, 5.5], [7.039, -3.735, 5.5], [7.689, 0.428, 7.279], [7.689, 5.623, 7.279], [7.689, -4.768, 7.279], [3.85, 2.17, 7.279], [11.529, 2.17, 7.279], [11.529, 7.365, 7.279], [10.107, -0.471, 6.526], [10.107, 4.724, 6.526], [2.428, -0.471, 6.526], [6.268, 3.07, 6.526], [6.268, 8.265, 6.526], [6.268, -2.126, 6.526], [9.094, -3.071, 5.757], [9.094, 2.124, 5.757], [9.094, 7.319, 5.757], [5.256, 0.473, 5.756], [5.256, 5.668, 5.756], [12.934, 5.668, 5.756], [8.825, -1.727, 17.807], [13.748, -3.662, 17.403], [11.428, 1.817, 17.788], [15.215, -1.259, 17.943], [13.858, 5.37, 17.908], [17.651, 2.468, 17.894], [11.632, -0.79, 17.745], [16.428, -3.5, 17.039], [14.038, 2.63, 17.505], [17.922, -0.153, 17.536], [16.563, 5.946, 17.444], [20.171, 3.812, 17.794], [6.899, -0.287, 19.128], [10.745, -2.966, 19.166], [9.583, 3.07, 19.323], [13.404, 0.509, 19.228], [11.965, 6.567, 19.194], [15.854, 3.922, 19.227], [9.484, 0.385, 19.283], [13.18, -2.21, 19.348], [12.155, 3.843, 19.267], [15.918, 1.096, 19.163], [14.612, 7.451, 19.221], [18.374, 4.859, 19.224], [10.13, -0.022, 21.625], [13.97, -2.619, 21.625], [12.69, 3.442, 21.625], [16.529, 0.844, 21.625], [15.25, 6.905, 21.625], [19.089, 4.308, 21.625], [10.117, -2.61, 21.625], [13.957, -5.208, 21.625], [12.677, 0.853, 21.625], [16.516, -1.744, 21.625], [15.236, 4.317, 21.625], [19.076, 1.719, 21.625], [8.211, 1.277, 23.05], [12.05, -1.32, 23.05], [10.77, 4.741, 23.05], [14.61, 2.143, 23.05], [13.33, 8.204, 23.05], [17.169, 5.607, 23.05], [8.198, -1.312, 23.05], [12.037, -3.909, 23.05], [10.757, 2.152, 23.05], [14.597, -0.446, 23.05], [13.317, 5.615, 23.05], [17.156, 3.018, 23.05], [8.85, -1.753, 25.407], [12.69, -4.351, 25.407], [11.41, 1.71, 25.407], [15.25, -0.887, 25.407], [13.97, 5.174, 25.407], [17.809, 2.576, 25.407], [11.397, -0.879, 25.407], [15.236, -3.476, 25.407], [13.957, 2.585, 25.407], [17.796, -0.013, 25.407], [16.516, 6.048, 25.407], [20.356, 3.451, 25.407], [6.931, -0.454, 26.832], [10.77, -3.052, 26.832], [9.49, 3.009, 26.832], [13.33, 0.412, 26.832], [12.05, 6.472, 26.832], [15.889, 3.875, 26.832], [9.477, 0.42, 26.832], [13.317, -2.177, 26.832], [12.037, 3.884, 26.832], [15.876, 1.286, 26.832], [14.597, 7.347, 26.832], [18.436, 4.75, 26.832]]}, "structure_relaxed_by_DFT": {"cell_angstrom": [[7.679, -5.195, 0.0], [7.679, 10.39, 0.0], [0.0, 0.0, 32.332]], "elements": ["W", "W", "W", "W", "W", "W", "C", "C", "C", "C", "C", "C", "C", "C", "C", "C", "C", "C", "W", "W", "W", "W", "W", "W", "W", "W", "W", "W", "W", "W", "W", "W", "W", "W", "W", "W", "W", "W", "W", "W", "W", "W", "C", "C", "C", "C", "C", "C", "C", "C", "C", "C", "C", "C", "W", "W", "W", "W", "W", "W", "W", "W", "W", "W", "W", "W", "W", "W", "W", "W", "W", "W", "W", "W", "W", "W", "W", "W", "C", "C", "C", "C", "C", "C", "C", "C", "C", "C", "C", "C", "W", "W", "W", "W", "W", "W", "W", "W", "W", "W", "W", "W", "W", "W", "W", "W", "W", "W", "Ga", "Ga", "Ga", "Ga", "Ga", "Ga", "Ga", "Ga", "Ga", "Ga", "Ga", "Ga", "Ga", "Ga", "Ga", "Ga", "Ga", "Ga", "Ga", "Ga", "Ga", "Ga", "Ga", "Ga", "Ga", "Ga", "Ga", "Ga", "Ga", "Ga", "Ga", "Ga", "Ga", "Ga", "Ga", "Ga", "Ga", "Ga", "Ga", "Ga", "Ga", "Ga", "Ga", "Ga", "Ga", "Ga", "Ga", "Ga", "Ga", "Ga", "Ga", "Ga", "Ga", "Ga", "Ga", "Ga", "Ga", "Ga", "Ga", "Ga", "Ga", "Ga", "Ga", "Ga", "Ga", "Ga", "Ga", "Ga", "Ga", "Ga", "Ga", "Ga"], "positions_angstrom": [[2.949, 3.091, 15.598], [10.676, 3.095, 15.575], [2.991, -2.085, 15.503], [6.813, 4.661, 15.522], [14.524, 4.646, 15.576], [6.829, -0.413, 15.646], [8.721, -1.248, 15.756], [8.712, 3.879, 15.688], [8.79, 9.083, 15.682], [4.881, 3.91, 15.769], [12.588, 3.906, 15.638], [4.951, -1.352, 15.713], [3.673, 1.301, 14.891], [11.388, 1.296, 14.794], [11.377, 6.508, 14.82], [7.52, 1.294, 14.733], [7.547, 6.464, 14.841], [7.478, -3.892, 14.864], [1.726, 0.453, 14.693], [9.44, 0.433, 14.622], [9.451, 5.606, 14.662], [5.566, 2.17, 14.702], [5.617, 7.363, 14.655], [5.591, -3.023, 14.584], [4.406, 4.789, 13.855], [12.112, 4.83, 13.818], [4.425, -0.357, 13.836], [8.264, -2.208, 13.86], [8.249, 2.978, 13.808], [8.268, 8.149, 13.825], [3.236, 2.184, 12.928], [10.914, 2.19, 12.89], [10.899, 7.395, 12.876], [7.048, 0.389, 12.892], [7.068, 5.597, 12.889], [7.105, -4.772, 12.9], [9.705, -0.416, 11.997], [9.707, 4.787, 12.012], [2.031, -0.412, 11.99], [5.859, 3.013, 11.989], [13.551, 3.01, 12.004], [5.863, -2.188, 12.01], [3.947, 3.912, 11.962], [11.634, 3.922, 11.948], [3.957, -1.27, 11.958], [7.795, -1.329, 11.96], [7.787, 3.875, 11.943], [7.796, 9.068, 11.956], [6.628, 1.292, 11.034], [6.628, 6.488, 11.032], [6.628, -3.902, 11.037], [2.792, 1.308, 11.044], [10.467, 1.304, 11.029], [10.469, 6.494, 11.028], [4.698, 0.441, 11.022], [4.702, 5.629, 11.025], [12.383, 5.628, 11.0], [8.546, -3.036, 11.024], [8.539, 2.162, 11.013], [8.543, 7.352, 11.016], [7.377, 4.774, 10.085], [7.377, 9.969, 10.085], [7.377, -0.422, 10.085], [3.537, 3.019, 10.085], [11.216, 3.019, 10.085], [3.537, -2.176, 10.085], [6.082, 2.163, 9.182], [6.082, 7.358, 9.182], [6.082, -3.032, 9.182], [2.242, 0.434, 9.183], [9.921, 0.434, 9.183], [9.921, 5.629, 9.183], [4.942, 4.869, 8.243], [12.62, 4.869, 8.243], [4.942, -0.327, 8.243], [8.781, -2.272, 8.242], [8.781, 2.923, 8.242], [8.781, 8.118, 8.242], [6.859, 3.91, 8.284], [6.859, 9.105, 8.284], [6.859, -1.285, 8.284], [3.019, 3.883, 8.284], [10.698, 3.883, 8.284], [3.019, -1.313, 8.284], [3.2, 1.137, 5.502], [10.879, 1.137, 5.502], [10.879, 6.332, 5.502], [7.039, 1.46, 5.5], [7.039, 6.655, 5.5], [7.039, -3.735, 5.5], [7.689, 0.428, 7.279], [7.689, 5.623, 7.279], [7.689, -4.768, 7.279], [3.85, 2.17, 7.279], [11.529, 2.17, 7.279], [11.529, 7.365, 7.279], [10.107, -0.471, 6.526], [10.107, 4.724, 6.526], [2.428, -0.471, 6.526], [6.268, 3.07, 6.526], [6.268, 8.265, 6.526], [6.268, -2.126, 6.526], [9.094, -3.071, 5.757], [9.094, 2.124, 5.757], [9.094, 7.319, 5.757], [5.256, 0.473, 5.756], [5.256, 5.668, 5.756], [12.934, 5.668, 5.756], [8.749, -1.7, 17.758], [13.813, -3.668, 17.353], [11.566, 1.822, 17.759], [15.313, -1.252, 17.925], [14.034, 5.266, 18.026], [17.74, 2.462, 17.914], [11.763, -0.774, 17.662], [16.528, -3.555, 17.039], [14.189, 2.589, 17.49], [18.042, -0.118, 17.508], [16.619, 6.013, 17.442], [20.201, 3.898, 17.74], [6.922, -0.257, 19.117], [10.778, -2.85, 19.125], [9.625, 3.042, 19.316], [13.453, 0.475, 19.26], [12.073, 6.577, 19.203], [16.018, 3.916, 19.292], [9.615, 0.332, 19.23], [13.272, -2.237, 19.3], [12.141, 3.872, 19.265], [15.952, 1.11, 19.138], [14.603, 7.483, 19.232], [18.442, 4.942, 19.213], [10.119, -0.002, 21.621], [13.958, -2.6, 21.621], [12.679, 3.461, 21.621], [16.518, 0.864, 21.621], [15.238, 6.924, 21.621], [19.078, 4.327, 21.621], [10.106, -2.591, 21.621], [13.945, -5.189, 21.621], [12.666, 0.872, 21.621], [16.505, -1.725, 21.621], [15.225, 4.336, 21.621], [19.065, 1.738, 21.621], [8.199, 1.296, 23.046], [12.039, -1.301, 23.046], [10.759, 4.76, 23.046], [14.598, 2.162, 23.046], [13.318, 8.223, 23.046], [17.158, 5.626, 23.046], [8.186, -1.292, 23.046], [12.026, -3.89, 23.046], [10.746, 2.171, 23.046], [14.585, -0.427, 23.046], [13.306, 5.634, 23.046], [17.145, 3.037, 23.046], [8.839, -1.734, 25.403], [12.679, -4.332, 25.403], [11.399, 1.729, 25.403], [15.238, -0.868, 25.403], [13.958, 5.193, 25.403], [17.798, 2.595, 25.403], [11.386, -0.86, 25.403], [15.225, -3.457, 25.403], [13.945, 2.604, 25.403], [17.785, 0.006, 25.403], [16.505, 6.067, 25.403], [20.344, 3.47, 25.403], [6.92, -0.435, 26.828], [10.759, -3.033, 26.828], [9.479, 3.028, 26.828], [13.318, 0.431, 26.828], [12.039, 6.492, 26.828], [15.878, 3.894, 26.828], [9.466, 0.439, 26.828], [13.306, -2.158, 26.828], [12.026, 3.903, 26.828], [15.865, 1.305, 26.828], [14.585, 7.366, 26.828], [18.425, 4.769, 26.828]]}, "notes_on_the_results": {"warnings": ["The first layer's atoms have moved sideways against one another by 0.5 Å in rms, so that layer has turned or rearranged under the rest of the film, and the results are for that structure. In PET-MAD this placing takes 1.82 J/m² to part, against a median of 1.81 for all 16.", "Ga(010) is a costly face of α-Ga (1.32 J/m², against 0.75 for (100) by the same method), so it overstates how strongly gallium can hold."]}, "run_times": ["search of a film's placings with PET-MAD (180 atoms): 145 s on 16 vCPUs (AMD EPYC).", "r²SCAN+rVV10 relaxation of a slab, 6 runs (72 to 180 atoms): 52 to 986 s each on 16 vCPUs (AMD EPYC)."]}